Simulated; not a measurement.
{"formula": "NaLaTiO4", "space_group": "P4/nmm", "property": "phonon spectrum", "method": {"name": "harmonic phonons by finite displacements in r²SCAN", "program": "The DFT code for the forces and phonopy 4.13 for the interpolation, with our own scripts for the force constants and sums", "known_error": "In our tests of r²SCAN on insulators without moments, the highest optical frequency at Γ, without any longitudinal shift, was typically 1.3% from the measured one (91 crystals) and the entropy at 298 K 1.2% (62), with nine in ten within about 6 and 4%, but one soft polar mode was 30% too low."}, "notes": ["The force constants are from frozen waves at 8 distinct wavevectors, on a superlattice that is at least 10 Å across.", "The LO–TO splitting is from Born charges and ε∞ found by perturbation theory with r²SCAN.", "The optical frequencies at Γ are without the shift of the longitudinal modes.", "The sums over the modes are given whether or not the crystal survives to each temperature, and leave out anharmonicity and thermal expansion.", "An instability between the calculated wavevectors could be missed, as could a weak one to a uniform strain.", "The Debye temperature is that of a Debye spectrum with the same mean frequency, and can lie far from the usual one, which rests on the sound waves.", "The dispersion's lines are in the reciprocal axes of the conventional cell, and run from Γ up to the wave that doubles the primitive cell. A point with * is interpolated, which is least sure for the lowest branches, and can make a real mode imaginary. At ζ = 0 the longitudinal modes have their shift for that direction.", "The remaining notes are on the crystal's structure and ground state.", "In a wide-gap oxide of Ti, V, Nb, Ta, Mo or W, the gap in r²SCAN is typically 0 to 15% below the measured edge of absorption, by our tests."], "structure": {"origin_choice": 2, "cell": {"a": 3.756, "c": 13.123}, "sites": [["Na", "2c", 0.25, 0.25, 0.0832], ["La", "2c", 0.25, 0.25, 0.3898], ["Ti", "2c", 0.25, 0.25, 0.777], ["O", "2c", 0.25, 0.25, 0.5709], ["O", "2c", 0.25, 0.25, 0.9094], ["O", "4f", 0.75, 0.25, 0.2593]], "relaxed_in": "r²SCAN", "starting_structure": "a calculated one from the Materials Project"}, "values": {"has_imaginary_modes": false, "highest_frequency_cm-1": 921, "optical_frequencies_at_gamma_cm-1": [68, 68, 80, 80, 110, 110, 132, 132, 140, 140, 140, 150, 174, 174, 216, 220, 228, 228, 239, 242, 242, 266, 266, 292, 293, 315, 315, 318, 318, 392, 447, 521, 525, 596, 596, 596, 596, 842, 914], "highest_longitudinal_frequency_at_gamma_cm-1": 921, "frequencies_at_zone_boundary_cm-1": {"Z": [31, 31, 56, 56, 56, 83, 83, 98, 110, 110, 131, 131, 137, 137, 179, 179, 199, 204, 219, 219, 229, 253, 253, 262, 262, 266, 292, 293, 317, 317, 317, 317, 392, 518, 525, 550, 596, 596, 596, 596, 914, 921], "M": [47, 47, 91, 91, 102, 102, 125, 125, 142, 142, 158, 158, 159, 159, 174, 174, 188, 188, 200, 200, 247, 247, 296, 296, 353, 353, 367, 367, 378, 378, 458, 458, 462, 462, 515, 515, 526, 526, 774, 774, 845, 845], "A": [66, 66, 86, 86, 96, 96, 123, 123, 142, 142, 159, 159, 161, 161, 173, 173, 174, 174, 214, 214, 249, 249, 293, 293, 360, 360, 362, 362, 377, 377, 459, 459, 461, 461, 515, 515, 526, 526, 774, 774, 845, 845], "R": [91, 91, 100, 100, 111, 111, 117, 117, 133, 133, 143, 143, 147, 147, 207, 207, 225, 225, 237, 237, 270, 270, 273, 273, 315, 315, 353, 353, 384, 384, 411, 411, 436, 436, 535, 535, 561, 561, 736, 736, 836, 836], "X": [91, 91, 94, 94, 100, 100, 131, 131, 135, 135, 144, 144, 162, 162, 183, 183, 230, 230, 237, 237, 273, 273, 280, 280, 310, 310, 353, 353, 384, 384, 407, 407, 440, 440, 534, 534, 561, 561, 736, 736, 836, 836]}, "dispersion_cm-1": {"(ζ, 0, 0)": {"ζ = 0": [0, 0, 0, 68, 68, 80, 85, 110, 110, 132, 139, 139, 140, 149, 150, 174, 210, 216, 220, 228, 228, 239, 242, 243, 266, 266, 292, 293, 315, 318, 318, 392, 447, 470, 521, 525, 596, 597, 597, 749, 842, 914], "ζ = 1/4*": [69, 74, 84, 84, 88, 99, 109, 114, 124, 128, 136, 147, 153, 170, 173, 190, 201, 211, 222, 242, 249, 263, 267, 279, 296, 304, 316, 326, 341, 343, 345, 397, 453, 460, 511, 511, 584, 585, 691, 759, 840, 875], "ζ = 1/2": [91, 91, 94, 94, 100, 100, 131, 131, 135, 135, 144, 144, 162, 162, 183, 183, 230, 230, 237, 237, 273, 273, 280, 280, 310, 310, 353, 353, 384, 384, 407, 407, 440, 440, 534, 534, 561, 561, 736, 736, 836, 836]}, "(ζ, ζ, 0)": {"ζ = 0": [0, 0, 0, 68, 68, 80, 85, 110, 110, 132, 139, 139, 140, 149, 150, 174, 210, 216, 220, 228, 228, 239, 242, 243, 266, 266, 292, 293, 315, 318, 318, 392, 447, 470, 521, 525, 596, 597, 597, 749, 842, 914], "ζ = 1/4": [73, 78, 90, 94, 95, 105, 118, 119, 121, 146, 150, 154, 161, 162, 172, 179, 215, 219, 223, 234, 246, 274, 275, 278, 304, 329, 339, 356, 360, 377, 381, 386, 440, 456, 511, 515, 557, 557, 740, 785, 843, 859], "ζ = 1/2": [47, 47, 91, 91, 102, 102, 125, 125, 142, 142, 158, 158, 159, 159, 174, 174, 188, 188, 200, 200, 247, 247, 296, 296, 353, 353, 367, 367, 378, 378, 458, 458, 462, 462, 515, 515, 526, 526, 774, 774, 845, 845]}, "(0, 0, ζ)": {"ζ = 0": [0, 0, 0, 68, 68, 80, 80, 110, 110, 132, 132, 139, 139, 140, 158, 174, 174, 216, 228, 228, 239, 242, 242, 263, 266, 266, 292, 293, 315, 315, 318, 318, 392, 521, 522, 550, 596, 596, 597, 597, 914, 921], "ζ = 1/4*": [20, 20, 35, 62, 62, 81, 81, 110, 110, 117, 132, 132, 138, 138, 177, 177, 179, 214, 223, 223, 234, 248, 248, 264, 264, 264, 292, 293, 316, 316, 318, 318, 392, 519, 524, 550, 596, 596, 597, 597, 914, 921], "ζ = 1/2": [31, 31, 56, 56, 56, 83, 83, 98, 110, 110, 131, 131, 137, 137, 179, 179, 199, 204, 219, 219, 229, 253, 253, 262, 262, 266, 292, 293, 317, 317, 317, 317, 392, 518, 525, 550, 596, 596, 596, 596, 914, 921]}}, "density_of_states": {"bin_width_cm-1": 50, "percent_of_modes": [0, 11, 15, 12, 10, 10, 8, 6, 6, 2, 6, 3, 0, 0, 1, 3, 3, 1, 0]}, "mean_frequency_cm-1": 310, "mean_frequency_by_element_cm-1": {"Na": 145, "La": 139, "Ti": 360, "O": 382}, "debye_temperature_of_the_mean_frequency_K": 595, "widest_gap_cm-1": 46, "branch_groups": [{"branches": 40, "range_cm-1": [0, 787], "kinetic_energy_percent": {"O": 56, "La": 15, "Na": 15, "Ti": 14}}, {"branches": 2, "range_cm-1": [833, 921], "kinetic_energy_percent": {"O": 84, "Ti": 16}}], "zero_point_energy_meV_per_atom": 57.7, "vibrational_free_energy_meV_per_atom": {"50 K": 57, "100 K": 55, "200 K": 44, "298 K": 23, "600 K": -76, "1000 K": -264}, "vibrational_entropy_J_per_K_mol_atoms": {"50 K": 1.8, "100 K": 6.5, "200 K": 15.9, "298 K": 23.4, "600 K": 38.8, "1000 K": 51.0}, "isochoric_heat_capacity_J_per_K_mol_atoms": {"50 K": 4.1, "100 K": 10.1, "200 K": 16.9, "298 K": 20.2, "600 K": 23.4, "1000 K": 24.4}, "isochoric_specific_heat_at_298_K_J_per_g_K": 0.516, "mean_on_site_force_constant_N_per_m": {"Na": 35, "La": 200, "Ti": 478, "O": 180}, "rms_displacement_along_one_axis_at_298_K_Å": {"Na": 0.149, "La": 0.073, "Ti": 0.067, "O": 0.103}, "rms_displacement_along_one_axis_at_0_K_Å": {"Na": 0.076, "La": 0.033, "Ti": 0.038, "O": 0.063}, "rms_displacement_by_axis_at_298_K_Å": {"Na": {"c": 0.11, "perpendicular to c": 0.166}, "La": {"c": 0.07, "perpendicular to c": 0.074}, "Ti": {"c": 0.077, "perpendicular to c": 0.062}, "O": {"c": 0.101, "perpendicular to c": 0.104}}}, "ground_state": {"method": "r²SCAN", "program": "dft", "energy_above_hull_meV_per_atom": 2, "magnetic_order": "none"}, "notes_on_the_results": {"notes": ["The zone's boundary is listed only where a wave doubles the cell. The softest mode there has 63% of its kinetic energy on La, 22% on O and 14% on Ti, and moves the atoms mostly perpendicular to c."]}, "run_times": {"this_property": ["r²SCAN single point (14 atoms, 128 k-points): 14 s on 4 vCPUs (AMD EPYC).", "r²SCAN single point, 56 runs: from 12 s (14 atoms, 128 k-points) to 59 s (56 atoms, 32 k-points) on 16 vCPUs (AMD EPYC), summing to 27 min.", "r²SCAN DFPT permittivity and Born charges with their ground state (14 atoms, 50 k-points, further k-points of its own for the field's response): 11 s on 16 vCPUs (AMD EPYC).", "phonopy, phonon spectrum and thermal properties from given force constants (14 atoms): 3 s on 4 vCPUs (Intel Xeon).", "phonopy, phonon density of states from given force constants (14 atoms): 2 s on 4 vCPUs (Intel Xeon).", "phonopy, phonon dispersion from given force constants (14 atoms): 2 s on 4 vCPUs (Intel Xeon).", "Together these used 7.3 vCPU-hours."]}}